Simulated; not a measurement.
{"formula": "FeSO3", "space_group": "R-3", "property": "Bader charges", "method": {"name": "r²SCAN+U (U = 2.5 eV on Fe), with Bader's analysis of the density", "program": "our DFT code", "known_error": "In our tests on over 100 crystals, our DFT code's and VASP's mean charges of an element differed by 0.01 e in the median, and by about 0.3 e at most, in perchlorates, where our DFT code's match a calculation with all the electrons."}, "notes": ["A Bader charge is not an oxidation state: in a salt it's usually smaller, and in an alloy it also counts how the atoms share the space.", "Our own script averages the atoms' charges, and gives any maximum of the density on a bond between two like atoms of a non-metal or metalloid to those atoms.", "The remaining notes are on the crystal's structure and ground state.", "In our tests on oxides, the gap in r²SCAN with a U missed measured ones by 0.5 eV on average, and was about as often too wide as too narrow.", "r²SCAN+U can choose the wrong magnetic order, or give one to a crystal that really has none."], "caution": "The crystal's structure or ground state is in some doubt; see the notes after the results.", "structure": {"cell": {"a": 12.799, "c": 7.811}, "sites": [["Fe", "18f", 0.0481, 0.2729, 0.0869], ["S", "18f", 0.0122, 0.1696, 0.6943], ["O", "18f", 0.017, 0.7328, 0.3674], ["O", "18f", 0.0377, 0.856, 0.1201], ["O", "18f", 0.0903, 0.8507, 0.7222]], "relaxed_in": "r²SCAN+U (U = 2.5 eV on Fe)", "starting_structure": "a measured one from the Crystallography Open Database"}, "values": {"mean_charges_e": {"Fe": 1.54, "S": 2.61, "O": -1.39}, "mean_basin_volumes_Å3": {"Fe": 10.0, "S": 12.1, "O": 13.1}}, "ground_state": {"method": "r²SCAN+U", "program": "our DFT code", "energy_above_hull_meV_per_atom": 83, "magnetic_order": "antiferromagnetic"}, "notes_on_the_results": {"notes": ["The remaining notes are on the crystal's structure and ground state.", "One compound that might be among its lowest competing phases, Fe₇S₈ (from the Materials Project, space group P3_121, with 45 atoms in its primitive cell), went uncalculated, so the energy above the hull may be too low."]}, "run_times": {"this_property": ["Our DFT code, r²SCAN+U single point with Bader charges (30 atoms, 5×5×5 k-mesh, spin-polarised): 62 s on 16 vCPUs (AMD EPYC)."]}}